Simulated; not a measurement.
{"formula": "Sr2LuFeO6", "space_group": "Fm-3m", "property": "effective masses", "method": {"name": "r²SCAN+U without spin–orbit coupling or phonons, as the bare bands' conductivity masses, averaged over each edge's carriers at 300 K", "program": "The DFT code and BoltzTraP2 26.3.1", "known_error": "We have no test on magnets, whose masses depend strongly on the functional and the U."}, "notes": ["The distance to the next band is the least at one k-point, among the states within 0.1 eV of the edge.", "The masses are averaged over magnetic domains.", "r²SCAN puts lutetium's filled 4f level too high, so it may form the valence top here or mix into it, where a real crystal's doesn't.", "The moments are held in their order, which a real crystal may have lost at 300 K. Another order, even of nearly the same energy, can halve or double a heavy mass.", "These masses can depend strongly on the U, and with the same U two codes differed by a quarter in one of our tests. Real carriers in such a crystal may hop as small polarons, which are left out.", "The remaining notes are on the crystal's structure and ground state.", "In our tests on oxides, the gap in r²SCAN with a U missed measured ones by 0.5 eV on average, and was about as often too wide as too narrow.", "r²SCAN+U can choose the wrong magnetic order, or give one to a crystal that really has none."], "caution": "Some of these results are doubtful; see the notes after them.", "values": {"electron_mass_mₑ": 1.6, "electron_density_of_states_mass_mₑ": 4.8, "effective_density_of_conduction_states_at_300_K_per_cm3": 2.7e+20, "distance_to_the_next_conduction_band_of_its_spin_eV": 0.04, "hole_mass_mₑ": 2.9, "hole_density_of_states_mass_mₑ": 5.9, "effective_density_of_valence_states_at_300_K_per_cm3": 3.6e+20, "distance_to_the_next_valence_band_of_its_spin_eV": 0.0}, "structure": {"cell": {"a": 7.967}, "sites": [["Sr", "8c", 0.25, 0.25, 0.25], ["Lu", "4a", 0, 0, 0], ["Fe", "4b", 0.5, 0.5, 0.5], ["O", "24e", 0.2673, 0, 0]], "relaxed_in": "r²SCAN+U (U = 2.5 eV on Fe)", "starting_structure": "a calculated one from the Alexandria database"}, "ground_state": {"method": "r²SCAN+U", "program": "dft", "energy_above_hull_meV_per_atom": 33, "magnetic_order": "antiferromagnetic"}, "notes_on_the_results": {"notes": ["The gap of these bands, 1.44 eV, is well under HSE06's, 2.53, but HSE06 can overstate the gaps of such compounds, so either may be the nearer.", "The magnetic cell is twice as large as the crystal's primitive cell. That folds the bands, so the next band can be the same one, brought from another wavevector."]}, "run_times": {"this_property": ["r²SCAN+U single point with band energies, 6 runs (20 atoms, 256 k-points, spin-polarised): from 20 s (bands at 50 k-points) to 2.0 min (bands at 320 k-points) on 16 vCPUs, summing to 5.9 min.", "BoltzTraP2, band interpolation and Boltzmann transport (20 atoms, 24 bands, 505 irreducible k-points): 31 s on 4 vCPUs (Intel Xeon).", "Together these used 97 vCPU-minutes."]}}